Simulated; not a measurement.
{"formula": "Ba2Zn2GeSi", "space_group": "P-6m2", "property": "optical response and colour of a metal", "method": {"name": "r²SCAN", "program": "dft", "known_error": "In our tests on 21 metals, its reflectance near 633 nm missed the measured one by 4 percentage points in the median, but by 19 to 28 in copper, TiN and AuAl₂, and in an earlier test by 38 in VN."}, "notes": ["The spectrum is that of independent particles, without local fields or spin–orbit coupling. The free electrons' damping isn't calculated, but taken as 0.1 eV. The transitions between bands are smeared by 0.1 eV, and their lifetimes, which would smooth peaks and dips, are left out.", "A reflectance is a flat surface's at normal incidence, and the colour is that of its mirror reflection in daylight. They and ε are means over polarisations. The film is free-standing and has that mean ε, and the sunlight is AM1.5G. The sphere is far smaller than the wavelength, and a value for a range is a mean over photon energy. The dip is the lowest clear local minimum from 390 to 750 nm, and its place is only rough.", "The lowest plasmon is taken as the first energy at which ε₁ rises through zero with an ε₂ under 2, or under 5 if that zero is sharp. The strongest peak of energy loss can lie far higher. Over 8 eV ε₁ often grazes zero, so the plasmon can be many eV wide, and another zero could have counted. Its energy hasn't been tested against measurement."], "structure": {"cell": {"a": 4.386, "c": 9.82}, "sites": [["Ba", "2g", 0, 0, 0.2483], ["Zn", "1c", "1/3", "2/3", 0], ["Zn", "1f", "2/3", "1/3", 0.5], ["Ge", "1d", "1/3", "2/3", 0.5], ["Si", "1e", "2/3", "1/3", 0]], "relaxed_in": "r²SCAN", "starting_structure": "a calculated one from the Open Quantum Materials Database"}, "values": {"unscreened_plasma_energy_of_free_electrons_eV": 1.99, "least_unscreened_plasma_energy_over_polarisations_eV": 1.14, "polarisation_of_plasmon_and_onset": "across c", "lowest_plasmon_eV": 10.72, "interband_onset_eV": null, "reflectance_percent": {"450 nm": 34, "550 nm": 35, "633 nm": 43, "650 nm": 44}, "permittivity_at_633_nm": {"ε1": 2.9, "ε2": 13}, "dip_in_reflectance": {"wavelength_nm": 460, "reflectance_percent": 34}, "interband_ε2": {"0.5 eV": 12, "0.75 eV": 9.4, "1 eV": 6.1, "1.25 eV": 16, "1.5 eV": 20, "2 eV": 12, "3 eV": 13, "5 eV": 7.2}, "colour_CIELAB": {"L*": 67, "a*": 5, "b*": 3, "C*": 6}, "sunlight_absorbed_by_an_opaque_piece_percent": 59, "daylight_through_a_10_nm_film_percent": 41, "width_of_hyperbolic_range_eV": 0.0, "absorption_of_a_small_sphere_in_water_um2_per_um3": {"400 to 700 nm": 14, "700 to 1350 nm": 4.3}, "mean_interband_ε2_from_800_to_2500_nm": 12}, "ground_state": {"method": "r²SCAN", "program": "dft", "energy_above_hull_meV_per_atom": 1, "magnetic_order": "none"}, "notes_on_the_results": {"notes": ["The free electrons' plasma energy is 1.99 eV (2.3 across c and 1.1 along c). The plasmon is given for light polarised across c, where the crystal conducts best. That polarisation's ε₁ first rises through zero at 0.48 eV, but with an ε₂ of 22 that is too damped to count as a plasmon. The lowest zero that is sharp, or has little loss, is the plasmon at 10.72 eV.", "Up to 8 eV, the mean ε₂ of the transitions between bands has local peaks of 21 at 1.4 eV and 14 at 3.1 eV. For light polarised across c, the ε₂ of the transitions between bands is already over 1 at 0.3 eV, the lowest energy that is looked at, so no onset is given. A clear window, in which it stays under 1 just above the plasmon, is looked for only where the plasmon lies under 5 eV.", "At 633 nm, by axis, ε is 1.4 + 15i across c and 6.0 + 9.0i along c. Depending on the polarisation, it reflects 48% across c and 34% along c, a contrast of 13 points by the unrounded values.", "The absorption of a small sphere of it in water has no strong, clear peak between 0.5 and 5 eV, but rises to 77 μm² per μm³ by 5 eV. The sphere's plasmon needs ε₁ near −3.5 and a small ε₂.", "From 3.23 eV to 4.75 eV, ε₁ is negative for one polarisation and positive for another, and that is the widest of several such stretches. But to count as hyperbolic it has to be larger in size than ε₂ in both, and no such range is 0.05 eV wide. Within that stretch it comes nearest at 4.16 eV, where ε is −3.7 + 8.6i across c and 8.1 + 9.9i along c."]}, "run_times": {"this_property": ["r²SCAN single point with independent-particle optics (6 atoms, 500 k-points, 88 bands, k·p interpolation between the k-points): 53 s on 4 vCPUs (AMD EPYC)."]}}